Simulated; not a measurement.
{"formula": "Bi3ScO6", "space_group": "R-3", "property": "surface energy and band edges", "of": {"face": "(1 0 -1 0)", "termination": "Bi, with Bi at 0.43 Å, O (out of 3 O) at 0.54 Å, O at 0.75 Å, 2 O (out of 3 O) at 0.98 Å and BiO at 1.83 Å beneath it as cut"}, "method": {"name": "r²SCAN on a slab, with HSE06 for the band edges that are marked so", "program": "dft", "known_error": "In our tests on ten faces, ionisation energies were on average 0.4 eV off in HSE06 and 0.8 in r²SCAN, and up to 1.1 and 1.7 too low (MgO), and seven faces' affinities 0.3 and 0.4 eV off on average, and up to 0.9 and 1.2; the surface energy is untested."}, "notes": ["The band edges are the crystal's own, and leave out the face's states in the gap.", "The cut isn't flat, but goes round some atoms.", "The slab is bare and stoichiometric. A learned potential (PET-OMat) chose its cut and starting positions, from which r²SCAN relaxed it, with its middle held. A reconstruction may have been missed.", "The remaining notes are on the crystal's structure and ground state.", "With spin–orbit coupling a gap in r²SCAN is usually too narrow, so it needn't be nearer the real one than the gap without."], "caution": "Some of these results are doubtful; see the notes after them.", "structure": {"cell": {"a": 10.219, "c": 10.647}, "sites": [["Bi", "18f", 0.0488, 0.2577, 0.2023], ["Sc", "3a", 0, 0, 0], ["Sc", "3b", 0, 0, 0.5], ["O", "18f", 0.0213, 0.1723, 0.8767], ["O", "18f", 0.0533, 0.1965, 0.3928]], "relaxed_in": "r²SCAN", "starting_structure": "a calculated one from the Alexandria database", "slab": {"atoms": 120, "thickness_A": 17.7, "surface_cell": {"a": 10.22, "b": 10.65, "gamma": 90.0}}}, "values": {"surface_energy_J_per_m2": 0.37, "ionisation_energy_eV": 4.9, "electron_affinity_eV": 2.1, "ionisation_energy_hse06_eV": 5.32, "electron_affinity_hse06_eV": 1.86, "gap_at_face_eV": 2.7, "filled_surface_states_above_valence_top_eV": 0.1, "tensile_surface_stress_averaged_over_directions_N_per_m": 0.3, "outer_atoms_move_out_from_slab_middle_A": {"Bi": -0.3}}, "ground_state": {"method": "r²SCAN", "program": "dft", "energy_above_hull_meV_per_atom": 59, "magnetic_order": "none"}, "notes_on_the_results": {"notes": ["The surface stress isn't converged with thickness: a thinner slab gives 0.1 N/m.", "The cut breaks 14.7 Bi–O (2.40 to 2.68 Å) bonds per nm², besides 7.4 Bi–O (2.84 Å) contacts, for the two new faces together.", "The values leave out spin–orbit coupling, which takes the crystal's gap from 2.80 to 2.56 eV, and can move both band edges.", "The remaining notes are on the crystal's structure and ground state.", "Without spin–orbit coupling, a wide gap in r²SCAN of an oxide of Bi is typically within about 10% of the measured edge of absorption."]}, "run_times": {"this_property": ["The learned potential PET-OMat, first guess at the structure, which DFT may not use (20 atoms): 9 s on 4 vCPUs (AMD EPYC).", "The learned potential PET-OMat, screening and relaxations of candidate slabs, 4 runs (at most 128 atoms): from 1.7 min (1 face) to 8.8 min (14 faces) on 16 vCPUs, summing to 15 min.", "r²SCAN relaxation in a fixed cell, 2 runs (cell with vacuum): 4 s (60 atoms, 6 k-points, 9 steps) and 5 s (80 atoms, 4 k-points, 6 steps) on one H100 GPU.", "r²SCAN single point, 6 runs: from 10 s (20 atoms, 36 k-points) to 1.7 min (80 atoms, 4 k-points, cell with vacuum) on 4 vCPUs, summing to 3.5 min.", "r²SCAN relaxation in a fixed cell, 4 runs (cell with vacuum): from 57 s (80 atoms, 6 k-points, 9 steps) to 3.5 min (100 atoms, 6 k-points, 15 steps) on 16 vCPUs (Intel Xeon), summing to 8.1 min.", "r²SCAN single point, 11 runs: from 8 s (60 atoms, 4 k-points, cell with vacuum) to 3.7 min (60 atoms, 64 k-points, cell with vacuum) on 16 vCPUs, summing to 14 min.", "r²SCAN single point with band energies, 3 runs (cell with vacuum): from 68 s (80 atoms, 9 k-points, bands at 17 k-points) to 4.3 min (120 atoms, 4 k-points, bands at 14 k-points) on 16 vCPUs (Intel Xeon), summing to 7.4 min.", "r²SCAN single point with band energies, 2 runs (20 atoms, bands at 1 k-point): 9 s (3×3×3 k-mesh) and 12 s (54 k-points) on 4 vCPUs (Intel Xeon).", "HSE06 single point with band energies (20 atoms, 54 k-points, bands at 1 k-point): 44 s on 16 vCPUs (AMD EPYC).", "HSE06 single point, 2 runs (4 k-points, cell with vacuum): 45 s (60 atoms) and 2.2 min (80 atoms) on 16 vCPUs (AMD EPYC).", "Together these used 13 vCPU-hours and 9 s of an H100.", "These runs were for 5 cuts of its faces together."]}}